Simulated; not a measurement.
{"formula": "In4AsP3", "space_group": "Amm2", "property": "quasiparticle band gap", "method": {"name": "G₀W₀ from r²SCAN, without phonons or spin–orbit coupling, but for the values that name the coupling", "program": "dft", "known_error": "In our tests on 16 semiconductors with heavy atoms, none an oxide, G₀W₀ from r²SCAN missed the measured band gap by 0.2 eV on average without spin–orbit coupling, and by 0.13 with it."}, "notes": ["For the gap with spin–orbit coupling, each band edge is moved as the coupling moves it in r²SCAN.", "The DFT code gives the quasiparticle levels, and our own scripts extrapolate them in plane waves and k-points and interpolate them onto a denser mesh of k-points."], "structure": {"cell": {"a": 4.195, "b": 8.392, "c": 11.87}, "sites": [["In", "2a", 0, 0, 0], ["In", "2a", 0, 0, 0.4955], ["In", "4e", 0.5, 0.2456, 0.2438], ["As", "2b", 0.5, 0, 0.8704], ["P", "2b", 0.5, 0, 0.371], ["P", "4d", 0, 0.2493, 0.6208]], "relaxed_in": "r²SCAN+rVV10", "starting_structure": "a calculated one from the Materials Project"}, "values": {"band_gap_eV": 1.12, "gap_type": "direct", "valence_top_at": "Γ", "conduction_bottom_at": "Γ", "least_direct_gap_eV": 1.12, "numerical_error_eV": 0.06, "quasiparticle_weight_at_valence_top": 0.76, "quasiparticle_weight_at_conduction_bottom": 0.78, "gap_between_the_same_states_in_r²SCAN_eV": 0.8, "gap_between_the_same_states_with_bare_exchange_eV": 5.6, "band_gap_with_spin_orbit_eV": 1.07, "least_direct_gap_with_spin_orbit_eV": 1.07}, "ground_state": {"method": "r²SCAN+rVV10", "program": "dft", "energy_above_hull_meV_per_atom": 4, "band_gap_eV": 0.77, "magnetic_order": "none"}, "notes_on_the_results": {"notes": ["G₀W₀ starts from r²SCAN without rVV10, whose gap on this structure is 0.80 eV.", "On 96 k-points, with the screening and the empty bands cut off at 100 eV, G₀W₀'s gap is an unconverged 1.11 eV. Extrapolating the mesh, from 45 and 96 points, changes that by +0.04 eV. Extrapolating the basis, by runs with harder PAW files and cutoffs of up to 260 eV on a coarser mesh, and by a remainder that is fitted to higher cutoffs in small cells, changes it by −0.02 eV. The numerical error is about ±0.06 eV, mostly from the basis."]}, "run_times": {"this_property": ["G₀W₀@r²SCAN quasiparticle energies with their ground state, 2 runs (8 atoms, 515 bands, 100 eV screening cutoff): 26 s (45 k-points) and 2.2 min (96 k-points) on 16 vCPUs.", "G₀W₀@r²SCAN quasiparticle energies with their ground state, 4 runs (8 atoms, 2 k-points): from 5 s (515 bands, 100 eV screening cutoff) to 39 s (2,046 bands, 260 eV screening cutoff) on 4 vCPUs (AMD EPYC), summing to 69 s.", "r²SCAN+rVV10 single point with band energies (8 atoms, 120 k-points, bands at 31 k-points): 9 s on 4 vCPUs (AMD EPYC 9R45).", "r²SCAN single point, 2 runs (8 atoms): 9 s (54 k-points) and 14 s (225 k-points) on 4 vCPUs (AMD EPYC).", "r²SCAN single point with band energies (8 atoms, 120 k-points, bands at 124 k-points): 11 s on 16 vCPUs (AMD EPYC).", "r²SCAN single point with band energies (8 atoms, 120 k-points, bands at 4 k-points): 10 s on 4 vCPUs (AMD EPYC).", "r²SCAN+SOC single point with band energies (8 atoms, 80 k-points, with a search for the band edges over many further k-points): 22 s on 4 vCPUs (AMD EPYC 9R45).", "Together these used 54 vCPU-minutes."]}}